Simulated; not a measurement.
{"formula": "Sr2PdSn2", "space_group": "C2/m", "property": "orbital make-up of the electronic states", "method": {"name": "r²SCAN, with Löwdin's projections of the states", "program": "our DFT code", "known_error": "In our tests on 61 crystals, our DFT code and VASP agreed within 0.05 eV on a centre and 1 point on a share nine times in ten, but another choice of orbitals often changes a share by 10 to 60% of itself, and typically moves a centre by 0.1 eV, or by 0.3 for an early metal's d and 0.7 for a metal's p."}, "notes": ["Our DFT code projects the states on free atoms' orbitals, made orthogonal by Löwdin's method, and our own script averages over energy, so counts and shares are approximate.", "A shell's centre is the mean energy of the middle 80% of its filled states, over all its element's atoms, and its marks are the means around their 10% and 90% points. Its count includes its share of the bonds, so a formally empty shell has one too.", "Energies are from the Fermi level, and states are counted down to −12 eV, or −17 for Sn 5s and Sn 5p. A shell may have gaps between its marks, so its centre is a mean and needn't be a level. Weight in a distant band can pull a mark far out, and the centre too.", "Densities of states are of both spins, and are converged to about 5%, except beside narrow peaks and in dips. Those at the Fermi level are averaged over about 0.1 eV, so beside a steep edge they take in its tail.", "The rest of the states lies in shells that aren't named, such as most elements' outer s, or in no orbital, as between the atoms. Most metals' empty p shells aren't projected on, so their neighbours' counts and shares take in part of that weight.", "The empty d shell of Sr is projected on for the shares, and not for the counts.", "The d shell of Sr is wide enough to take in part of the neighbours' states, so its weight at the Fermi level can be too high.", "These states are calculated without spin–orbit coupling, which would split Sn 5p."], "values": {"filled_shells": {"Pd 4d": {"electrons_per_atom": 9.5, "centre_eV": -2.83, "lower_mark_eV": -3.6, "upper_mark_eV": -1.7}, "Sn 5s": {"electrons_per_atom": 1.6, "centre_eV": -7.09, "lower_mark_eV": -8.3, "upper_mark_eV": -3.4}, "Sn 5p": {"electrons_per_atom": 3.4, "centre_eV": -1.79, "lower_mark_eV": -4.0, "upper_mark_eV": -0.3}}, "states_at_the_fermi_level_per_eV_per_atom": 0.48, "mean_states_per_eV_per_atom_in_ranges_from_the_fermi_level": {"−1.5 to 0 eV": 0.66, "−0.3 to 0 eV": 0.64, "0 to 0.3 eV": 0.45, "0 to 1.5 eV": 0.42}, "shares_at_the_fermi_level_percent": {"Sn 5p": 49, "Sr 4d": 31, "Pd 4d": 12, "Sn 5s": 2, "the rest": 7}, "states_at_the_fermi_level_per_eV_per_atom_of_its_element": {"Sr 4d": 0.37, "Pd 4d": 0.28, "Sn 5s": 0.027, "Sn 5p": 0.58}}, "structure": {"cell": {"a": 11.661, "b": 4.811, "c": 11.674, "beta": 117.8}, "sites": [["Sr", "4i", 0.0037, 0, 0.3306], ["Sr", "4i", 0.1883, 0, 0.1122], ["Pd", "4i", 0.2769, 0, 0.6491], ["Sn", "4i", 0.3428, 0, 0.4432], ["Sn", "4i", 0.4872, 0, 0.1201]], "relaxed_in": "r²SCAN", "starting_structure": "a calculated one from the Alexandria database"}, "ground_state": {"method": "r²SCAN", "program": "our DFT code", "energy_above_hull_meV_per_atom": 29, "magnetic_order": "none"}, "notes_on_the_results": {"notes": ["Within 1.5 eV of the Fermi level the density of states, per eV and atom and averaged over about 0.1 eV, is highest (0.91) at the upper end of that range. Within 1.5 eV of the Fermi level it is lowest (0.19) at +0.95 eV."]}, "run_times": {"this_property": ["Our DFT code, r²SCAN single point with density of states, 2 runs (10 atoms, 8×8×8 k-mesh, 15×15×15 k-mesh for the density of states): 2.1 to 2.3 min each on 16 vCPUs (AMD EPYC).", "Of these, the runs added for the analysis of the shells (methods run: r²SCAN) used 34 vCPU-minutes.", "Of these, the runs added for the analysis of the Fermi level (methods run: r²SCAN) used 37 vCPU-minutes.", "A calculation may also rest on runs that weren't added for it."]}}